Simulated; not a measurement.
{"formula": "CsKAsP2", "space_group": "Fmmm", "property": "orbital make-up of the electronic states", "method": {"name": "r²SCAN+rVV10, with Löwdin's projections of the states", "program": "our DFT code", "known_error": "In our tests on 61 crystals, our DFT code and VASP agreed within 0.05 eV on a centre and 1 point on a share nine times in ten, but another choice of orbitals often changes a share by 10 to 60% of itself, and typically moves a centre by 0.1 eV, or by 0.3 for an early metal's d and 0.7 for a metal's p."}, "notes": ["Our DFT code projects the states on free atoms' orbitals, made orthogonal by Löwdin's method, and our own script averages over energy, so counts and shares are approximate.", "A shell's centre is the mean energy of the middle 80% of its filled states, over all its element's atoms, and its marks are the means around their 10% and 90% points. Its count includes its share of the bonds, so a formally empty shell has one too.", "Energies are from the valence-band top, and states are counted down to −17 eV. A shell may have gaps between its marks, so its centre is a mean and needn't be a level. Weight in a distant band can pull a mark far out, and the centre too.", "The shares of the highest filled and the lowest empty state are means over any states that are degenerate with them. Those within 0.3 eV can differ, since a flatter band nearby can outweigh that state.", "The rest of the states lies in shells that aren't named, such as most elements' outer s, or in no orbital, as between the atoms. At the lowest empty state it is so large that the named shells are a poor description. Most metals' empty p shells aren't projected on, so their neighbours' counts and shares take in part of that weight.", "The empty d shell of Cs isn't projected on, so the other atoms' shares take in part of that weight.", "These states are calculated without spin–orbit coupling, which would split Cs 5p."], "caution": "The crystal's structure or ground state is in some doubt; see the notes after the results.", "structure": {"cell": {"a": 9.805, "b": 9.778, "c": 13.019}, "sites": [["Cs", "8h", 0, 0.2064, 0], ["K", "8f", 0.25, 0.25, 0.25], ["As", "8i", 0, 0, 0.3244], ["P", "16n", 0.197, 0, 0.4177]], "relaxed_in": "r²SCAN+rVV10", "starting_structure": "a calculated one from the Open Quantum Materials Database"}, "values": {"filled_shells": {"Cs 5p": {"electrons_per_atom": 6.0, "centre_eV": -9.43, "lower_mark_eV": -9.7, "upper_mark_eV": -9.2}, "K 3p": {"electrons_per_atom": 6.0, "centre_eV": -14.81, "lower_mark_eV": -14.9, "upper_mark_eV": -14.8}, "As 4s": {"electrons_per_atom": 1.7, "centre_eV": -10.84, "lower_mark_eV": -13.8, "upper_mark_eV": -5.0}, "As 4p": {"electrons_per_atom": 3.7, "centre_eV": -3.14, "lower_mark_eV": -8.3, "upper_mark_eV": -0.8}, "P 3p": {"electrons_per_atom": 3.8, "centre_eV": -3.24, "lower_mark_eV": -8.8, "upper_mark_eV": -0.7}}, "shares_within_0.3_eV_of_the_valence_band_top_percent": {"P 3p": 87, "As 4p": 6, "the rest": 8}, "shares_within_0.3_eV_of_the_conduction_band_bottom_percent": {"P 3p": 55, "As 4p": 24, "As 4s": 1, "the rest": 21}, "shares_of_the_highest_filled_state_percent": {"P 3p": 94, "the rest": 6}, "shares_of_the_lowest_empty_state_percent": {"P 3p": 39, "As 4p": 13, "the rest": 48}}, "ground_state": {"method": "r²SCAN+rVV10", "program": "our DFT code", "energy_above_hull_meV_per_atom": 6, "magnetic_order": "none"}, "notes_on_the_results": {"notes": ["The highest energy at which Cs 5p holds most of the states is −9.08 eV, and the next band begins 2.50 eV above that. The highest energy at which K 3p holds most of the states is −14.73 eV, and the next band begins 0.80 eV above that.", "The remaining notes are on the crystal's structure and ground state.", "At its size, the gap in r²SCAN+rVV10 is typically 20 to 40% too narrow, by our tests, and can be under half the real one."]}, "run_times": {"this_property": ["Our DFT code, r²SCAN+rVV10 single point with density of states (10 atoms, 5×5×5 k-mesh, 9×9×9 k-mesh for the density of states): 34 s on 16 vCPUs (Intel Xeon)."]}}